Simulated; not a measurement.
{"material": "amorphous SiO₂/largely crystalline HfO₂ with an oxide layer of 50% Ga and 50% Sn", "family": "dipole layers between amorphous silica and largely crystalline hafnia", "design": {"dopant": "Sn", "codopant": "Ga", "share": 50}, "added_cations_1e14_per_cm2": {"Ga": 3.63, "Sn": 3.63}, "method": "Learned potentials made this structure. NEP89 quenched the two films, and PET-MAD relaxed them, and then, with every mass set to 25 u, melted the middle of the stack at 5000 K, held it at 3200 K for 4.5 ps, cooled it to 1400 K in 9 ps and then to 100 K, and relaxed it. r²SCAN at 500 eV (PAW, Γ point, dipole correction) then relaxed it for up to 12 steps, towards 0.12 eV/Å. Atoms tagged 0 stayed where the potentials put them, and those tagged 2 moved as one body. The undoped stacks' and crystalline oxides' values were calculated beforehand in the DFT code, with the same PAW files. A threshold shift is the vacuum step of a blank, which is the same stack with a layer of HfO₂, less this stack's.", "check_against_measurements": "This method missed its check: for six elements, differences between mean shifts were 0.32 V off, where 0.25 was allowed and predicting no change gives 0.44. That supports a large change's direction, and not its size. The other quantities are unchecked. No measured shift was compared for Ga. No measured shift was compared for Sn.", "limits": "There is no silicon channel, gate metal or fixed charge, and the layer was put at the interface by hand. The potentials have no explicit long-range electrostatics. PET-MAD's energies favour large dipoles more than r²SCAN's do, so it probably exaggerates differences between layers. The slab's free faces can set its gap. The melt's height is fixed by an assumed volume for each oxide, which the added thickness mostly repeats.", "note": "This is one small glass. Its step scatters from glass to glass by 0.6 to 1.2 V, depending on the layer, so only the mean of many is a prediction. A state's shares are as the DFT code divides it among the atoms, and another division would give other shares.", "zero_of_the_shifts": "The blank only adds HfO₂ to HfO₂, which should shift nothing, yet its vacuum step lies 0.26 ± 0.05 V from that of the stack with no layer, for an unknown cause. So the zero of these shifts is unsure by about that much, and those from the blank were mostly more negative than the measured ones.", "threshold_shift_of_all_cells_V": {"mean": 0.035, "standard_error": 0.071, "cells": 122, "mean_from_the_stack_with_no_layer": 0.296}, "r2SCAN": {"vacuum_step_hafnia_less_silica_eV": -1.425, "slab_gap_eV": 2.49, "highest_filled_state_shares": {"O": 0.95, "Si": 0.0, "Hf": 0.05, "Sn": 0.0, "Ga": 0.0}, "lowest_empty_state_shares": {"O": 0.55, "Si": 0.03, "Hf": 0.02, "Sn": 0.33, "Ga": 0.07}, "threshold_shift_V": -0.134, "largest_force_left_eV_per_angstrom": 0.077, "dopants": {"Ga": {"effective_coordination_number": 4.03, "oxygen_bond_angstrom": 1.857, "share_of_its_oxygens_on_Si": 0.25, "share_of_its_oxygens_on_Hf": 0.5}, "Sn": {"effective_coordination_number": 4.66, "oxygen_bond_angstrom": 2.028, "share_of_its_oxygens_on_Si": 0.44, "share_of_its_oxygens_on_Hf": 0.44}}, "Si_O_Si_bridges": 41, "oxygens_on_one_Si": 14, "O_O_bonds": 0}, "structure_from_the_learned_potentials": {"cell_angstrom": [10.5, 10.5, 29.0], "elements": "O O Si O O O O Si Si O O Si O O O Si O O Si Si Si O O Si O O O Si O O Si Si O O O O O Si Si O O O Si Si O O Si O O Si O O O O O O O O O Si O Si Si O O O O Si Si O O Si O Hf O Hf O Hf Hf O O Hf Hf O O O O Hf O O O O O O O Hf O Hf O Hf O Hf O O Hf O O Hf O O O Hf O Hf O O O O O Hf O O O Hf O O O O Hf Hf O Hf Hf Hf O O O Hf O O O O O Hf O O O Sn O O O O O Sn O Ga Sn O O O Ga O O Ga Ga Sn", "tags": "0111010001010011100100100000110011000100101011101110101000011010111101111122111211212222112221121111121221112222222211111211121212211212222112221111111111111111111111", "positions_angstrom": [[2.293, 9.936, 7.176], [7.653, 2.38, 10.892], [5.461, 9.559, 9.64], [2.498, 6.046, 10.174], [10.026, 10.475, 7.381], [1.689, 6.178, 12.701], [7.614, 9.796, 6.073], [3.198, 8.731, 6.582], [0.568, 2.601, 8.649], [5.85, 2.128, 14.382], [9.346, 1.275, 5.284], [5.185, 1.249, 13.114], [1.461, 1.271, 8.657], [9.196, 4.045, 5.416], [10.458, 5.297, 14.812], [6.523, 6.698, 9.653], [2.467, 6.686, 15.91], [6.15, 9.936, 8.228], [1.002, 10.329, 8.076], [9.219, 6.158, 10.671], [3.392, 6.002, 7.458], [3.493, 7.612, 7.735], [8.794, 4.661, 10.244], [0.441, 7.893, 5.782], [5.853, 1.203, 6.266], [0.282, 7.858, 7.423], [1.754, 5.787, 7.525], [6.083, 5.442, 6.724], [8.024, 7.106, 10.127], [6.427, 0.023, 10.517], [0.398, 6.431, 8.234], [9.341, 2.633, 6.205], [6.278, 7.072, 13.579], [3.868, 4.003, 10.946], [2.081, 8.043, 5.51], [0.166, 2.857, 7.107], [4.703, 9.292, 6.1], [2.906, 4.534, 9.733], [6.062, 10.117, 6.612], [10.09, 9.16, 5.2], [6.057, 5.414, 10.49], [6.029, 2.026, 8.727], [2.429, 8.146, 15.256], [9.2, 10.286, 5.976], [1.218, 9.443, 9.449], [1.559, 3.7, 9.398], [2.418, 9.737, 10.534], [9.614, 5.577, 7.638], [2.093, 0.511, 11.442], [4.972, 5.044, 11.584], [9.805, 2.374, 9.586], [6.267, 6.156, 8.167], [3.891, 9.934, 9.806], [4.55, 5.86, 6.257], [5.872, 4.52, 12.838], [10.116, 6.56, 5.27], [7.469, 5.895, 5.95], [5.995, 3.833, 6.728], [8.076, 2.392, 7.185], [6.342, 1.634, 10.346], [5.998, 7.42, 16.356], [9.087, 5.544, 6.061], [9.04, 3.161, 10.759], [3.85, 4.76, 8.428], [8.829, 8.706, 14.078], [2.51, 8.383, 11.444], [5.619, 7.992, 9.968], [2.679, 6.801, 11.615], [6.465, 2.39, 7.21], [5.32, 1.916, 11.631], [0.058, 6.568, 9.807], [6.228, 5.546, 14.071], [6.46, 4.572, 20.13], [5.582, 8.688, 14.524], [4.579, 0.517, 21.79], [8.071, 1.779, 23.369], [8.034, 9.104, 18.238], [0.811, 5.73, 19.64], [2.965, 3.519, 18.021], [6.317, 2.93, 23.798], [9.512, 6.113, 12.288], [6.439, 5.412, 16.996], [9.817, 4.364, 22.267], [0.804, 10.02, 18.166], [4.578, 5.766, 21.785], [9.824, 0.488, 23.743], [1.067, 0.522, 21.786], [4.573, 7.026, 23.366], [9.768, 9.774, 20.158], [2.667, 9.219, 16.434], [9.826, 8.179, 23.796], [8.074, 8.495, 21.983], [4.576, 8.493, 21.978], [6.259, 9.686, 20.117], [7.491, 1.167, 17.776], [4.572, 1.779, 23.369], [9.351, 1.802, 19.399], [4.744, 5.889, 19.644], [6.662, 3.33, 17.019], [7.727, 3.037, 18.82], [1.611, 2.272, 18.694], [1.068, 1.779, 23.368], [4.201, 2.557, 19.203], [1.068, 3.246, 21.976], [1.07, 7.03, 23.363], [2.765, 10.269, 20.067], [6.103, 9.971, 16.062], [7.992, 0.199, 19.603], [6.327, 0.488, 23.741], [4.57, 3.24, 21.974], [2.82, 5.737, 23.728], [9.824, 9.616, 22.27], [8.066, 5.772, 21.786], [2.819, 4.36, 22.264], [8.068, 3.245, 21.978], [1.062, 5.77, 21.783], [9.754, 7.343, 16.655], [2.834, 4.912, 19.971], [1.161, 4.882, 17.89], [2.742, 9.047, 18.381], [6.607, 1.794, 19.999], [2.821, 8.177, 23.794], [1.956, 3.36, 13.296], [4.77, 0.846, 19.782], [9.731, 4.519, 20.187], [6.321, 5.737, 23.742], [6.559, 6.767, 18.864], [6.321, 8.178, 23.8], [6.038, 8.656, 17.972], [6.326, 9.612, 22.272], [8.079, 0.521, 21.788], [0.721, 0.874, 19.64], [9.98, 8.409, 18.319], [6.319, 4.364, 22.269], [5.144, 4.931, 15.164], [9.818, 2.93, 23.796], [2.821, 0.487, 23.736], [8.072, 7.026, 23.37], [2.82, 2.928, 23.794], [4.629, 5.004, 17.882], [4.236, 7.716, 18.912], [1.073, 8.496, 21.972], [9.817, 5.738, 23.738], [2.824, 9.612, 22.269], [0.426, 0.791, 13.846], [4.612, 10.189, 18.145], [2.384, 3.882, 15.972], [6.026, 1.468, 16.392], [7.618, 5.527, 15.022], [4.156, 2.253, 16.535], [0.976, 8.302, 14.512], [3.612, 1.547, 13.625], [1.396, 7.568, 18.886], [0.46, 4.68, 12.934], [4.174, 6.356, 12.082], [10.39, 9.65, 14.035], [9.22, 6.909, 14.805], [3.698, 8.353, 14.273], [5.618, 10.221, 13.245], [9.565, 6.972, 19.635], [1.295, 5.378, 16.14], [8.125, 4.94, 18.081], [9.919, 3.201, 12.125], [1.807, 1.512, 12.903], [8.096, 5.832, 19.787], [3.836, 3.259, 14.803]]}, "structure_after_r2SCAN": {"cell_angstrom": [10.5, 10.5, 29.0], "elements": "O O Si O O O O Si Si O O Si O O O Si O O Si Si Si O O Si O O O Si O O Si Si O O O O O Si Si O O O Si Si O O Si O O Si O O O O O O O O O Si O Si Si O O O O Si Si O O Si O Hf O Hf O Hf Hf O O Hf Hf O O O O Hf O O O O O O O Hf O Hf O Hf O Hf O O Hf O O Hf O O O Hf O Hf O O O O O Hf O O O Hf O O O O Hf Hf O Hf Hf Hf O O O Hf O O O O O Hf O O O Sn O O O O O Sn O Ga Sn O O O Ga O O Ga Ga Sn", "tags": "0111010001010011100100100000110011000100101011101110101000011010111101111122111211212222112221121111121221112222222211111211121212211212222112221111111111111111111111", "positions_angstrom": [[2.293, 9.936, 7.176], [7.604, 2.376, 10.873], [5.419, 9.573, 9.631], [2.477, 6.063, 10.153], [10.026, 10.475, 7.381], [1.59, 6.119, 12.659], [7.614, 9.796, 6.073], [3.198, 8.731, 6.582], [0.568, 2.601, 8.649], [5.797, 2.002, 14.362], [9.346, 1.275, 5.284], [4.999, 1.292, 13.114], [1.461, 1.271, 8.657], [9.196, 4.045, 5.416], [9.975, 5.418, 14.724], [6.465, 6.72, 9.643], [1.901, 6.81, 16.042], [6.15, 9.936, 8.228], [1.002, 10.329, 8.076], [9.134, 6.157, 10.572], [3.392, 6.002, 7.458], [3.493, 7.612, 7.735], [8.71, 4.661, 10.13], [0.441, 7.893, 5.782], [5.853, 1.203, 6.266], [0.282, 7.858, 7.423], [1.754, 5.787, 7.525], [6.083, 5.442, 6.724], [7.978, 7.143, 10.034], [6.373, 0.023, 10.529], [0.398, 6.431, 8.234], [9.341, 2.633, 6.205], [6.09, 7.092, 13.691], [3.803, 4.009, 10.94], [2.081, 8.043, 5.51], [0.166, 2.857, 7.107], [4.703, 9.292, 6.1], [2.871, 4.547, 9.716], [6.062, 10.117, 6.612], [10.09, 9.16, 5.2], [6.002, 5.462, 10.52], [6.029, 2.026, 8.727], [1.937, 8.184, 15.208], [9.2, 10.286, 5.976], [1.187, 9.442, 9.445], [1.525, 3.721, 9.384], [2.385, 9.735, 10.534], [9.614, 5.577, 7.638], [2.056, 0.522, 11.424], [4.895, 5.05, 11.577], [9.79, 2.364, 9.571], [6.267, 6.156, 8.167], [3.847, 9.942, 9.789], [4.55, 5.86, 6.257], [5.756, 4.517, 12.843], [10.116, 6.56, 5.27], [7.469, 5.895, 5.95], [5.995, 3.833, 6.728], [8.076, 2.392, 7.185], [6.281, 1.635, 10.357], [5.388, 7.44, 16.34], [9.087, 5.544, 6.061], [8.97, 3.174, 10.69], [3.85, 4.76, 8.428], [8.43, 8.756, 13.989], [2.458, 8.378, 11.44], [5.552, 8.003, 9.952], [2.594, 6.795, 11.615], [6.465, 2.39, 7.21], [5.249, 1.928, 11.622], [0.028, 6.555, 9.8], [5.863, 5.531, 14.1], [5.675, 4.646, 20.07], [5.148, 8.712, 14.519], [3.773, 0.598, 21.716], [7.265, 1.86, 23.295], [7.28, 9.156, 18.185], [0.006, 5.826, 19.58], [2.179, 3.625, 18.037], [5.511, 3.011, 23.724], [9.329, 6.154, 12.19], [5.72, 5.458, 17.01], [9.011, 4.445, 22.193], [0.042, 10.078, 18.057], [3.772, 5.848, 21.711], [9.018, 0.569, 23.67], [0.262, 0.603, 21.712], [3.767, 7.107, 23.292], [9.01, 9.836, 20.079], [1.994, 9.365, 16.299], [9.021, 8.26, 23.722], [7.268, 8.576, 21.909], [3.77, 8.574, 21.904], [5.494, 9.768, 20.038], [6.979, 1.27, 17.678], [3.766, 1.86, 23.295], [8.635, 1.87, 19.457], [3.964, 5.976, 19.585], [5.976, 3.403, 17.071], [7.078, 3.154, 18.828], [0.827, 2.314, 18.567], [0.263, 1.86, 23.294], [3.378, 2.625, 19.194], [0.262, 3.327, 21.903], [0.264, 7.111, 23.289], [1.976, 10.318, 19.973], [5.462, 9.994, 16.074], [7.244, 0.277, 19.516], [5.522, 0.57, 23.667], [3.765, 3.322, 21.9], [2.015, 5.818, 23.655], [9.018, 9.697, 22.196], [7.261, 5.853, 21.712], [2.014, 4.441, 22.19], [7.263, 3.326, 21.905], [0.257, 5.851, 21.709], [9.147, 7.424, 16.563], [2.035, 4.972, 19.894], [0.364, 4.948, 17.849], [1.98, 9.114, 18.255], [5.838, 1.858, 19.826], [2.015, 8.258, 23.721], [1.629, 3.368, 13.361], [3.992, 0.91, 19.698], [8.913, 4.584, 20.11], [5.516, 5.818, 23.668], [5.776, 6.864, 18.891], [5.515, 8.26, 23.726], [5.284, 8.724, 17.934], [5.521, 9.693, 22.198], [7.273, 0.602, 21.714], [-0.021, 0.918, 19.563], [9.228, 8.494, 18.253], [5.514, 4.445, 22.195], [4.607, 4.976, 15.04], [9.013, 3.012, 23.722], [2.015, 0.568, 23.663], [7.267, 7.108, 23.296], [2.014, 3.009, 23.72], [3.881, 5.075, 17.837], [3.455, 7.779, 18.811], [0.268, 8.577, 21.898], [9.012, 5.819, 23.665], [2.018, 9.693, 22.196], [0.17, 0.737, 13.68], [3.851, 10.253, 18.077], [1.787, 4.034, 15.992], [5.518, 1.539, 16.306], [7.148, 5.444, 15.152], [3.62, 2.286, 16.378], [0.594, 8.25, 14.294], [3.429, 1.721, 13.552], [0.629, 7.635, 18.812], [0.197, 4.79, 12.94], [4.084, 6.349, 12.111], [10.032, 9.626, 13.902], [8.579, 6.933, 14.747], [3.294, 8.267, 14.321], [5.171, 10.196, 13.193], [8.796, 7.07, 19.59], [0.674, 5.537, 16.162], [7.402, 5.081, 18.069], [9.821, 3.262, 12.061], [1.61, 1.481, 12.868], [7.308, 5.96, 19.756], [3.202, 3.397, 14.781]]}, "run_times": ["melt and quench of 2 cells with the learned potential PET-MAD, 64 runs (166 atoms): 2,485 to 5,979 s each on 4 vCPUs (AMD EPYC, Intel Xeon).", "r²SCAN relaxation, 128 runs (166 atoms): 150 to 1,558 s each on 16 vCPUs (AMD EPYC, Intel Xeon).", "HSE06 single point, 4 runs (166 atoms): 434 to 637 s each on 16 vCPUs (AMD EPYC)."]}